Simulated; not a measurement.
{"reaction": "Si(NiPr2)(OMe)3 → Si(NHiPr)(OMe)3 + propene", "what": "Loss of an alkene from NiPr2 in (diisopropylamino)trimethoxysilane, in the gas", "ligands": {"NiPr2": "diisopropylamido", "OMe": "methoxo", "NHiPr": "isopropylamido"}, "about": "Each species is calculated as one uncharged molecule in vacuum, in its lowest form found, whatever its form in a real solid, liquid or vapour. Molecules are chosen to fill series, and some have never been made.", "series": ["Loss of an alkene from NiPr2 in M(NiPr2)(OMe)3, in the gas", "Loss of an alkene from X in Si(OMe)3X, in the gas", "Loss of an alkene from NiPr2 in Si(NiPr2)Z3, in the gas"], "method": {"program": "The DFT code, in Gaussian basis sets, with all electrons and scalar relativity (X2C).", "structures": "Shapes, conformers and spins were searched with the learned potential OrbMol-v2. The lowest few of each spin were then relaxed in PBE0-D3(BJ), which also gave the harmonic vibrations. That used x2c-TZVPPall on C and H, and the energies' basis on other atoms.", "energies": "Single points on those structures, each with a search for lower electronic states, in x2c-TZVPPall (quadruple zeta from K on) with added diffuse functions, and with no counterpoise correction. Open shells are unrestricted, and so is a singlet where that lowers it. Each species has the spin that is lowest in ωB97M-V, which is the main method. ωB97M(2) is a double hybrid.", "CCSD(T)": "On restricted Hartree–Fock orbitals, in x2c-TZVPPall, plus MP2's change on going to x2c-QZVPPall with added diffuse functions. Hf to Hg instead have cc-pwCVTZ-PP and cc-pwCVQZ-PP, with core potentials. The valence is correlated, with any shells just under it, and the rest is frozen. It isn't extrapolated to a complete basis.", "thermal_terms": "An ideal gas at 1 bar, of rigid rotors with PBE0-D3(BJ)'s unscaled harmonic vibrations. The entropy of modes under about 100 cm⁻¹ is damped by Grimme's formula. Only one conformer counts, so entropies and free energies of floppy molecules are rough. All the methods share these terms, and the spin–orbit shift.", "charges_and_bond_orders": "Intrinsic charges and spin populations come from the DFT code's own form of intrinsic atomic orbitals, and bond orders are Wiberg–Mayer indices in similar orbitals.", "spin_orbit_coupling": "Only degenerate radicals' first-order lowering is counted, from their PBE0 orbitals, or for a free atom from the DFT code's built-in PBE atom."}, "check_against_measurements": "This kind of step is unchecked, as the check had no such case. On 16 measured enthalpies of reductive elimination (of H2, CH4, SiH4 or a halogen, mostly from groups 13 and 14), ωB97M-V is off by a mean of 11 kJ/mol (3.7%), and passes the marks that were set beforehand.", "check_of_the_search": "Of 139 random reactions that were searched again, with 2.5 times the effort and other random starts, 0 of 263 species and 2 of 32 saddles came out over 4 kJ/mol lower. The largest fall in a barrier was 41 kJ/mol (13%). The reaction enthalpies moved by a mean of 0.1 kJ/mol (0.04%). That leaves out 1 whose repeat hadn't ended.", "products_less_reactants": {"enthalpy_at_298_K_kJ_per_mol": {"ωB97M-V": 64.0, "PBE0-D3(BJ)": 70.4, "r²SCAN-D4": 61.3, "ωB97M(2)": 64.3, "CCSD(T)": 60.8}, "agreement": "The 5 values agree on its sign. They span 10 kJ/mol, or 15% of ωB97M-V's.", "its_parts_kJ_per_mol": {"ωB97M-V electronic energy": 74.3, "spin–orbit shift": 0.0, "PBE0-D3(BJ) zero-point energy": -13.2, "heating to 298 K": 3.0}, "PBE0-D3(BJ)_entropy_at_298_K_J_per_mol_K": 198, "ωB97M-V_Gibbs_energy_at_1_bar_kJ_per_mol": {"298 K": 5, "500 K": -35, "700 K": -75}, "D3(BJ)_dispersion's_part_of_PBE0's_value_kJ_per_mol": 26.3}, "barrier": {"path": "One step, in the reactant's spin, in which a hydrogen moves from the alkyl group's second carbon to the ligand's donor atom, whose bond to that group breaks. No other mechanism was searched, and one may be faster.", "search": "It's the lowest found in 48 tries with the learned potential OrbMol-v2, refined in PBE0-D3(BJ). Only the potential's own saddle, which lies close by, was followed downhill to both sides.", "check_against_measurements": "This kind of step is unchecked, as the check had no such case. A check on 9 measured activation energies (of β-hydride elimination from alkyls of B, Al and Ga, and of the decay of SiH4, Si2H6 and GeH4) missed its marks, as only 5 gave a saddle in PBE0. With ωB97M-V added for such saddles, 9 of the same cases give one, and ωB97M-V is off by a mean of 10 kJ/mol (6.3%), and most on Si2H6, whose saddle lies under its products. Its changes between like molecules are 83% off, and too few are clear for a verdict.", "from_the_separate_reactants_to_the_saddle_without_tunnelling": {"enthalpy_at_298_K_kJ_per_mol": {"ωB97M-V": 290.3, "PBE0-D3(BJ)": 285.7, "r²SCAN-D4": 279.3, "ωB97M(2)": 292.0, "CCSD(T)": 291.0}, "agreement": "The 5 values agree on its sign. They span 13 kJ/mol, or 4% of ωB97M-V's.", "its_parts_kJ_per_mol": {"ωB97M-V electronic energy": 305.9, "spin–orbit shift": 0.0, "PBE0-D3(BJ) zero-point energy": -14.8, "heating to 298 K": -0.9}, "PBE0-D3(BJ)_entropy_at_298_K_J_per_mol_K": -9, "ωB97M-V_Gibbs_energy_at_1_bar_kJ_per_mol": {"298 K": 293, "500 K": 294, "700 K": 294}, "D3(BJ)_dispersion's_part_of_PBE0's_value_kJ_per_mol": -3.6}, "saddle_in_PBE0-D3(BJ)": {"imaginary_wavenumber_cm⁻¹": 876, "breaking": [{"bond": "C–H", "length_Å": 1.734, "order": 0.25}, {"bond": "N–C", "length_Å": 1.639, "order": 0.77}], "forming": [{"bond": "N–H", "length_Å": 1.122, "order": 0.59}], "moving_hydrogen's_intrinsic_charge_e": 0.3, "centre's_intrinsic_charge_e": 1.75, "atoms_Å": "Si 0.000 0.000 0.000; C -1.200 1.181 -2.754; C -1.052 2.131 -1.582; C 0.162 3.032 -1.735; N -1.000 1.436 -0.269; C -2.426 1.311 0.530; C -3.576 1.034 -0.408; C -2.386 2.565 1.319; H -1.358 1.755 -3.670; H -2.042 0.503 -2.632; H -0.295 0.584 -2.886; H -1.931 2.777 -1.519; H 0.081 3.596 -2.667; H 1.083 2.450 -1.763; H 0.217 3.742 -0.909; H -2.259 0.437 1.164; H -3.785 1.885 -1.058; H -4.463 0.881 0.208; H -3.437 0.145 -1.028; H -3.064 3.337 0.951; H -0.893 2.251 0.495; H -2.518 2.415 2.389; C 2.412 -0.728 -0.891; O 1.382 0.240 -0.814; H 2.058 -1.635 -1.386; H 2.784 -0.989 0.103; H 3.230 -0.302 -1.471; C 0.695 0.835 2.471; O 0.210 -0.172 1.597; H 0.747 0.410 3.472; H 1.696 1.161 2.174; H 0.022 1.699 2.480; C -1.562 -2.218 0.177; O -0.704 -1.354 -0.539; H -1.312 -2.236 1.239; H -1.452 -3.222 -0.233; H -2.602 -1.905 0.060"}}, "rates": {"method": "Transition-state theory for this one path, with no tunnelling or recrossing. It's capped where the step or its reverse would outrun the collisions of hard spheres 5 Å across. It's the forward rate alone, in the high-pressure limit, so a small molecule at a reactor's pressure can be far slower, and a surface far faster. The rates aren't checked against measurements, and an error of 10 kJ/mol changes one 8-fold at 300 °C. The methods share their entropies, whose error can be tenfold too, and isn't in the spread.", "200 °C": {"log10_of_the_rate_per_s": {"ωB97M-V": -19.4, "PBE0-D3(BJ)": -18.9, "r²SCAN-D4": -18.2, "ωB97M(2)": -19.6, "CCSD(T)": -19.5}, "spread_across_methods_in_powers_of_ten": 1.4, "in_ωB97M-V": {"set_by": "the saddle", "ΔH_kJ_per_mol": 290, "log10_of_the_prefactor_of_exp(−ΔH/RT)_per_s": 12.7}}, "300 °C": {"log10_of_the_rate_per_s": {"ωB97M-V": -13.7, "PBE0-D3(BJ)": -13.3, "r²SCAN-D4": -12.7, "ωB97M(2)": -13.8, "CCSD(T)": -13.8}, "spread_across_methods_in_powers_of_ten": 1.2, "in_ωB97M-V": {"set_by": "the saddle", "ΔH_kJ_per_mol": 291, "log10_of_the_prefactor_of_exp(−ΔH/RT)_per_s": 12.8}}, "400 °C": {"log10_of_the_rate_per_s": {"ωB97M-V": -9.6, "PBE0-D3(BJ)": -9.3, "r²SCAN-D4": -8.8, "ωB97M(2)": -9.8, "CCSD(T)": -9.7}, "spread_across_methods_in_powers_of_ten": 1.0, "in_ωB97M-V": {"set_by": "the saddle", "ΔH_kJ_per_mol": 290, "log10_of_the_prefactor_of_exp(−ΔH/RT)_per_s": 12.9}}}, "species": [{"species": "Si(NiPr2)(OMe)3", "name": "(diisopropylamino)trimethoxysilane", "formula": "C9H23NO3Si", "spin": "singlet", "starts_relaxed": {"by the learned potential": 48, "by DFT, until clearly higher": 2}, "in_PBE0-D3(BJ)": {"bonds_to_the_centre": [{"ligand": "NiPr2", "count": 1, "distances_Å": {"Si–N": 1.693}, "bond_order": 0.87, "relaxed_force_constant_N_per_m": 469, "ligand's_intrinsic_charge_e": -0.33}, {"ligand": "OMe", "count": 3, "distances_Å": {"Si–O": 1.637}, "bond_order": 0.75, "relaxed_force_constant_N_per_m": 461, "ligand's_intrinsic_charge_e": -0.46}], "angles_degrees": {"N–Si–O": [107, 111, 113], "O–Si–O": [104, 110, 112]}, "centre's_charge_e": {"intrinsic": 1.72, "Bader": 3.24}, "dipole_moment_D": 0.88, "highest_filled_level_eV": -6.26, "orbital_gap_eV": 6.07, "zero_point_energy_kJ_per_mol": 853.0, "entropy_at_298_K_J_per_mol_K": 606, "strongest_harmonic_infrared_bands_[cm⁻¹,km/mol]": [[816, 123], [1143, 430], [1165, 131], [1218, 290], [3119, 160]], "atoms_Å": "Si 0.000 0.000 0.000; C -0.726 1.563 -2.860; C -0.732 2.273 -1.512; C 0.510 3.133 -1.326; N -0.934 1.357 -0.390; C -2.188 1.482 0.356; C -3.410 1.180 -0.503; C -2.311 2.828 1.060; H -0.666 2.287 -3.676; H -1.634 0.973 -2.988; H 0.131 0.893 -2.936; H -1.593 2.948 -1.510; H 0.605 3.858 -2.138; H 1.406 2.512 -1.316; H 0.459 3.679 -0.382; H -2.153 0.718 1.141; H -3.520 1.909 -1.309; H -4.321 1.215 0.098; H -3.323 0.188 -0.947; H -3.222 2.863 1.661; H -2.359 3.653 0.345; H -1.458 2.999 1.717; C 2.256 -1.015 -0.992; O 1.358 0.067 -0.911; H 1.810 -1.861 -1.523; H 2.573 -1.354 0.001; H 3.139 -0.688 -1.542; C 1.170 0.938 2.207; O 0.393 -0.063 1.594; H 1.130 0.793 3.287; H 2.214 0.882 1.884; H 0.793 1.939 1.973; C -0.726 -2.575 0.496; O -0.836 -1.381 -0.241; H -0.586 -2.377 1.561; H 0.113 -3.180 0.140; H -1.645 -3.148 0.359"}}, {"species": "Si(NHiPr)(OMe)3", "name": "(isopropylamino)trimethoxysilane", "formula": "C6H17NO3Si", "spin": "singlet", "starts_relaxed": {"by the learned potential": 40, "by DFT, until clearly higher": 3}, "in_PBE0-D3(BJ)": {"bonds_to_the_centre": [{"ligand": "NHiPr", "count": 1, "distances_Å": {"Si–N": 1.693}, "bond_order": 0.86, "relaxed_force_constant_N_per_m": 460, "ligand's_intrinsic_charge_e": -0.36}, {"ligand": "OMe", "count": 3, "distances_Å": {"Si–O": 1.634}, "bond_order": 0.74, "relaxed_force_constant_N_per_m": 471, "ligand's_intrinsic_charge_e": -0.47}], "angles_degrees": {"N–Si–O": [107, 108, 117], "O–Si–O": [105, 106, 115]}, "centre's_charge_e": {"intrinsic": 1.75, "Bader": 3.24}, "dipole_moment_D": 0.97, "highest_filled_level_eV": -6.83, "orbital_gap_eV": 6.62, "zero_point_energy_kJ_per_mol": 630.5, "entropy_at_298_K_J_per_mol_K": 539, "strongest_harmonic_infrared_bands_[cm⁻¹,km/mol]": [[1150, 563], [1160, 159], [1218, 260], [3019, 128], [3118, 149]], "atoms_Å": "Si 0.000 0.000 0.000; C 0.009 3.634 0.180; C -1.086 2.586 0.030; C -2.322 3.166 -0.638; N -0.623 1.413 -0.694; H 0.328 3.995 -0.802; H 0.879 3.211 0.685; H -0.341 4.494 0.757; H -1.370 2.239 1.028; H -3.111 2.416 -0.702; H -2.701 4.028 -0.087; H -2.084 3.499 -1.653; H -0.453 1.583 -1.673; C 2.644 0.411 -0.026; O 1.475 0.107 0.695; H 3.473 0.486 0.680; H 2.873 -0.370 -0.756; H 2.552 1.366 -0.554; C -0.934 -1.601 -1.940; O 0.150 -1.120 -1.181; H -1.437 -0.795 -2.482; H -0.552 -2.323 -2.664; H -1.673 -2.100 -1.306; C -0.689 -1.298 2.249; O -1.017 -0.414 1.201; H -1.504 -1.281 2.974; H -0.573 -2.322 1.882; H 0.237 -1.000 2.746"}}, {"species": "propene", "name": "propene", "formula": "C3H6", "smiles": "C=CC", "spin": "singlet"}], "run_times": ["search over shapes, conformers and spins, with the learned potential OrbMol-v2, 3 runs (9 to 37 atoms): 18 to 395 s each on 4 vCPUs (AMD EPYC).", "PBE0-D3(BJ) relaxations and vibrations, in the DFT code, 2 runs (28 to 37 atoms): 136 to 233 s each on 16 vCPUs (AMD EPYC).", "single points in four functionals, with PBE0's charges and bond orders, in the DFT code, 3 runs (28 to 37 atoms): 135 to 218 s each on 16 vCPUs (AMD EPYC).", "PBE0-D3(BJ) relaxations and vibrations, in the DFT code (9 atoms): 12 s on 4 vCPUs (AMD EPYC).", "single points in four functionals, with PBE0's charges and bond orders, in the DFT code (9 atoms): 27 s on 4 vCPUs (AMD EPYC).", "CCSD(T) in a triple-zeta basis, and MP2 in a quadruple-zeta one, in the DFT code, 3 runs (28 to 37 atoms): 36 to 73 s each on one H200.", "CCSD(T) in a triple-zeta basis, and MP2 in a quadruple-zeta one, in the DFT code (9 atoms): 7 s on 8 vCPUs (AMD EPYC).", "search for the saddle point, with the learned potential OrbMol-v2 (37 atoms): 1,305 s on 4 vCPUs (AMD EPYC).", "PBE0-D3(BJ) saddle search and vibrations, in the DFT code (37 atoms): 234 s on 16 vCPUs (AMD EPYC)."]}